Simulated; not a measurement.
{"formula": "PbAmF7", "space_group": "P2_1", "property": "effective masses", "method": {"name": "r²SCAN without spin–orbit coupling or phonons, as the bare bands' conductivity masses, averaged over each edge's carriers at 300 K", "program": "The DFT code and BoltzTraP2 26.3.1"}, "notes": ["A carrier's mass is the harmonic mean over directions.", "The distance to the next band is the least at one k-point, among the states within 0.1 eV of the edge.", "The moments are held in their order, which a real crystal may have lost at 300 K. Another order, even of nearly the same energy, can halve or double a heavy mass.", "Values are capped at 50 mₑ. A heavier mass is only rough, and the interpolation's noise can make it far too light.", "In reality an actinide's 5f bands are much changed by spin–orbit coupling and by correlation, which are left out, so the figures for any edge that is made of them are only a rough guide.", "The remaining notes are on the crystal's structure and ground state.", "Nearly all the compounds of Am from which the hull is built are copies of like elements' compounds, so a missing competing phase is likelier than usual.", "A partly filled 5f shell has several states in r²SCAN, and a calculation can end in one that is up to 0.1 eV per atom above the lowest, with another gap and another ranking of the magnetic orders. In our tests against measurement, r²SCAN bound trivalent americium too weakly, by about 0.8 eV for each Am atom, and tetravalent by 0.4. So it can make americium divalent where it really isn't.", "The ground state's moments on americium are the spins alone, without the orbital moments that spin–orbit coupling brings. In trivalent americium, the usual kind, the orbital moment cancels the spin, so americium may really have no moment.", "r²SCAN puts the filled 5f levels of americium too high and the empty ones too low, so the real gap may be much wider than r²SCAN's, as it was by 1.5 to 2 eV in our tests of three dioxides.", "The ground state's band edges weren't searched for again with spin–orbit coupling, so its gap with that may be too wide. The ground state's two gaps alone don't show whether spin–orbit coupling has inverted the bands.", "With spin–orbit coupling a gap in r²SCAN is usually too narrow, unless the bands are inverted, so it needn't be nearer the real one than the gap without.", "r²SCAN can choose the wrong magnetic order, or give one to a crystal that really has none."], "caution": "Some of these results are doubtful; see the notes after them.", "values": {"electron_mass_mₑ": 0.98, "electron_masses_by_direction_mₑ": {"along b": 0.86, "at 8° from [10−1]": 1.0, "at 9° from [101]": 1.1}, "electron_density_of_states_mass_mₑ": 0.87, "effective_density_of_conduction_states_at_300_K_per_cm3": 2e+19, "distance_to_the_next_conduction_band_of_its_spin_eV": 0.09, "hole_mass_mₑ": 35, "hole_masses_by_direction_mₑ": {"along b": 14, "along c": "over 50", "normal to the bc plane": "over 50"}, "hole_density_of_states_mass_mₑ": 15, "effective_density_of_valence_states_at_300_K_per_cm3": 1.4e+21, "distance_to_the_next_valence_band_of_its_spin_eV": 0.0}, "structure": {"cell": {"a": 6.263, "b": 5.85, "c": 8.455, "beta": 102.03}, "sites": [["Pb", "2a", 0.1886, 0, 0.2714], ["Am", "2a", 0.344, 0.991, 0.81], ["F", "2a", 0.031, 0.2277, 0.735], ["F", "2a", 0.0842, 0.7052, 0.7349], ["F", "2a", 0.1274, 0.9872, 0.0204], ["F", "2a", 0.2429, 0.9861, 0.5217], ["F", "2a", 0.3711, 0.3031, 0.2893], ["F", "2a", 0.4632, 0.7938, 0.2847], ["F", "2a", 0.476, 0.6855, 0.9712]], "relaxed_in": "r²SCAN", "starting_structure": "a guess, made by putting other elements into another crystal's structure, with its cell estimated from like compounds, by learned potentials and a fit to DFT's volumes"}, "ground_state": {"method": "r²SCAN", "program": "dft", "energy_above_hull_meV_per_atom": 36, "magnetic_order": "antiferromagnetic"}, "notes_on_the_results": {"notes": ["Spin–orbit coupling, which is left out, takes much of r²SCAN's gap, so the real masses may be far from these, and even several times lighter.", "Holes: 13.5 mₑ along b, 79 along c and 3500 normal to the bc plane, with a harmonic mean of 34.6. Their density-of-states mass, with all bands and valleys, is 14.7 mₑ. At the edge's own wavevector, the next band of its spin lies 0.05 eV lower. Among the states within 0.1 eV of the edge, that vertical distance falls to zero.", "The gap of these bands, 0.48 eV, is well under HSE06's, 1.96, so their edges may be other states than the real ones, or have other shapes.", "The magnetic cell is twice as large as the crystal's primitive cell. That folds the bands, so the next band can be the same one, brought from another wavevector."], "on_the_method": {"known_error": "We have no test on magnets or on bands as narrow as its holes', whose masses depend strongly on the functional, and whose real carriers often hop as small polarons."}}, "run_times": {"this_property": ["r²SCAN single point with band energies, 5 runs (36 atoms, 72 k-points, spin-polarised): from 7.7 min (bands at 93 k-points) to 24 min (bands at 320 k-points) on 16 vCPUs (Intel Xeon), summing to 74 min.", "BoltzTraP2, band interpolation and Boltzmann transport (36 atoms, 20 bands, 196 irreducible k-points): 7 s on 4 vCPUs (AMD EPYC).", "Together these used 20 vCPU-hours."]}}